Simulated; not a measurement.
{"formula": "CaBi2F12", "space_group": "P-1", "property": "surface energy and band edges", "of": {"face": "(0 1 0)", "termination": "2 F, with Bi at 1.13 Å, 4 F at 2.38 Å and Ca at 3.73 Å beneath it as cut"}, "method": {"name": "r²SCAN+rVV10 on a slab, with HSE06 for the band edges that are marked so", "program": "dft", "known_error": "In our tests on ten faces, ionisation energies were on average 0.4 eV off in HSE06 and 0.8 in r²SCAN, and up to 1.1 and 1.7 too low (MgO), and seven faces' affinities 0.3 and 0.4 eV off on average, and up to 0.9 and 1.2; the surface energy is untested."}, "notes": ["The band edges are the crystal's own, and leave out the face's states in the gap.", "Layers, chains or molecules can stay where the learned potential left them, with forces under the limit, so the outer atoms' moves are unsure.", "The cut isn't flat, but goes round some atoms.", "The cut breaks 4.5 Bi–F (2.05 Å) bonds per nm², for the two new faces together.", "The slab is bare and stoichiometric. A learned potential (PET-OMat) chose its cut and starting positions, from which r²SCAN+rVV10 relaxed it, with its middle held. A reconstruction may have been missed.", "The remaining notes are on the crystal's structure and ground state.", "The gap of a halide in r²SCAN+rVV10 is typically 25 to 35% too narrow, by our tests."], "caution": "Some of these results are doubtful; see the notes after them.", "values": {"surface_energy_J_per_m2": 0.3, "ionisation_energy_eV": 11.56, "electron_affinity_eV": 8.03, "ionisation_energy_hse06_eV": 12.76, "electron_affinity_hse06_eV": 7.77, "gap_at_face_eV": 2.93, "filled_surface_states_above_valence_top_eV": 0.59, "tensile_surface_stress_averaged_over_directions_N_per_m": -0.1, "outer_atoms_move_out_from_slab_middle_A": {"F": {"least": 0.14, "greatest": 0.28}}}, "structure": {"cell": {"a": 5.082, "b": 5.732, "c": 8.792, "alpha": 104.57, "beta": 91.19, "gamma": 115.88}, "sites": [["Ca", "1a", 0, 0, 0], ["Bi", "2i", 0.2259, 0.4734, 0.7163], ["F", "2i", 0.1864, 0.7316, 0.6163], ["F", "2i", 0.1999, 0.7559, 0.2877], ["F", "2i", 0.2156, 0.7254, 0.9275], ["F", "2i", 0.2892, 0.2653, 0.8595], ["F", "2i", 0.2976, 0.2461, 0.531], ["F", "2i", 0.3304, 0.2846, 0.2187]], "relaxed_in": "r²SCAN+rVV10", "starting_structure": "a guess, made by putting other elements into another crystal's structure, and relaxing or resizing it with learned potentials", "slab": {"atoms": 75, "thickness_A": 24.7, "surface_cell": {"a": 5.08, "b": 8.79, "gamma": 88.8}}}, "ground_state": {"method": "r²SCAN+rVV10", "program": "dft", "energy_above_hull_meV_per_atom": 0, "magnetic_order": "none"}, "notes_on_the_results": {"notes": ["Relaxing forms new Bi–F bonds of 2.06 Å in place of severed ones.", "It moves F atoms by up to 3.2 Å, so the values are of a face that has rearranged, and may no longer end as it was cut.", "The values leave out spin–orbit coupling, which takes the crystal's gap from 3.52 to 3.56 eV, and can move both band edges.", "Another cut of this face, which the learned potential puts about as low or lower, wasn't calculated to the end or failed a check."]}, "run_times": {"this_property": ["The learned potential PET-OMat, first guess at the structure, which DFT may not use (15 atoms): 14 s on 4 vCPUs (Intel Xeon).", "The learned potential PET-OMat, screening and relaxations of candidate slabs, 3 runs (at most 128 atoms): from 4.1 min (1 face) to 17 min (16 faces) on 16 vCPUs (AMD EPYC), summing to 26 min.", "r²SCAN+rVV10 relaxation in a fixed cell, 7 runs (cell with vacuum): from 22 s (30 atoms, 12 k-points, 8 steps) to 2.8 min (45 atoms, 8 k-points, 12 steps) on 16 vCPUs, summing to 8.7 min.", "r²SCAN+rVV10 single point, 9 runs (cell with vacuum): from 9 s (30 atoms, 9 k-points) to 45 s (45 atoms, 12 k-points) on 16 vCPUs, summing to 4.2 min.", "r²SCAN+rVV10 single point, 3 runs (15 atoms): from 7 s (60 k-points) to 17 s (48 k-points) on 4 vCPUs, summing to 31 s.", "r²SCAN+rVV10 single point with band energies, 3 runs (cell with vacuum): from 39 s (45 atoms, 16 k-points, bands at 38 k-points) to 84 s (75 atoms, 12 k-points, bands at 22 k-points) on 16 vCPUs, summing to 2.9 min.", "r²SCAN+rVV10 single point with band energies, 2 runs (15 atoms, bands at 1 k-point): 5 s (24 k-points) and 6 s (32 k-points) on 4 vCPUs (AMD EPYC).", "HSE06 single point with band energies (15 atoms, 24 k-points, bands at 2 k-points): 17 s on 16 vCPUs (AMD EPYC).", "HSE06 single point, 2 runs (cell with vacuum): 84 s (30 atoms, 9 k-points) and 1.9 min (45 atoms, 6 k-points) on 16 vCPUs (Intel Xeon).", "Together these used 12 vCPU-hours.", "These runs were for 4 cuts of its faces together."]}}